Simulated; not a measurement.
{"formula": "Ca4Al2Si2O11", "space_group": "C2", "property": "surface energy and band edges", "of": {"face": "(1 0 0)", "termination": "half a plane of O, with Ca at 0.09 Å beneath it as cut"}, "method": {"name": "r²SCAN on a slab, with HSE06 for the band edges that are marked so", "program": "dft", "known_error": "In our tests on ten faces, ionisation energies were on average 0.4 eV off in HSE06 and 0.8 in r²SCAN, and up to 1.1 and 1.7 too low (MgO), and seven faces' affinities 0.3 and 0.4 eV off on average, and up to 0.9 and 1.2; the surface energy is untested."}, "notes": ["The band edges are the crystal's own, and leave out the face's states in the gap.", "The cut leaves half of one plane on each side, and a face that ends in a whole plane can have very different values.", "The slab is bare and stoichiometric. A learned potential (PET-OMat) chose its cut and starting positions, from which r²SCAN relaxed it, with its middle held. A reconstruction may have been missed.", "The remaining notes are on the crystal's structure and ground state.", "The gap in r²SCAN is typically 20 to 30% too narrow, by our tests."], "caution": "Some of these results are doubtful; see the notes after them.", "values": {"surface_energy_J_per_m2": 1.45, "ionisation_energy_eV": 7.0, "electron_affinity_eV": 1.42, "ionisation_energy_hse06_eV": 7.8, "electron_affinity_hse06_eV": 1.23, "gap_at_face_eV": 4.66, "filled_surface_states_above_valence_top_eV": 0.62, "empty_surface_states_below_conduction_bottom_eV": 0.29, "tensile_surface_stress_averaged_over_directions_N_per_m": 0.4, "outer_atoms_move_out_from_slab_middle_A": {"O": -0.26}}, "structure": {"cell": {"a": 9.146, "b": 5.206, "c": 9.125, "beta": 109.52}, "sites": [["Ca", "2a", 0, 0, 0], ["Ca", "2b", 0, 0.5685, 0.5], ["Ca", "4c", 0.2382, 0.5061, 0.2215], ["Al", "4c", 0.1277, 0.507, 0.8793], ["Si", "4c", 0.1095, 0.0157, 0.3389], ["O", "2a", 0, 0.5334, 0], ["O", "4c", 0.0163, 0.7931, 0.7535], ["O", "4c", 0.0203, 0.2893, 0.2812], ["O", "4c", 0.1662, 0.9541, 0.5193], ["O", "4c", 0.2249, 0.2251, 0.9906], ["O", "4c", 0.2483, 0.9957, 0.2622]], "relaxed_in": "r²SCAN", "starting_structure": "a calculated one from the Materials Cloud three-dimensional crystals database, as copied in the data set Massive Atomic Diversity", "slab": {"atoms": 95, "thickness_A": 21.6, "surface_cell": {"a": 5.21, "b": 9.12, "gamma": 90.0}}}, "ground_state": {"method": "r²SCAN", "program": "dft", "energy_above_hull_meV_per_atom": 34, "magnetic_order": "none"}, "notes_on_the_results": {"notes": ["Relaxing moves O atoms by up to 1.4 Å, so the values are of a face that has rearranged, and may no longer end as it was cut.", "The cut breaks 25.3 Ca–O (2.25 to 2.87 Å) and 8.4 Al–O (1.86 to 1.98 Å) bonds per nm², besides 4.2 Ca–O (3.17 Å) contacts, for the two new faces together.", "Another cut of this face gives 1.47 J/m²."]}, "run_times": {"this_property": ["The learned potential PET-OMat, first guess at the structure, which DFT may not use (19 atoms): 9 s on 4 vCPUs (Intel Xeon).", "The learned potential PET-OMat, screening and relaxations of candidate slabs, 4 runs (at most 128 atoms): from 2.0 min (1 face) to 12 min (15 faces) on 16 vCPUs (AMD EPYC), summing to 24 min.", "r²SCAN single point, 23 runs: from 13 s (57 atoms, 6 k-points, cell with vacuum) to 4.7 min (95 atoms, 66 k-points, cell with vacuum) on 16 vCPUs, summing to 34 min.", "r²SCAN single point, 5 runs: from 16 s (19 atoms, 72 k-points) to 2.9 min (57 atoms, 12 k-points, cell with vacuum) on 4 vCPUs, summing to 4.7 min.", "r²SCAN single point, 2 runs (cell with vacuum): 40 s (114 atoms, 6 k-points) and 47 s (76 atoms, 9 k-points) on 16 vCPUs (AMD EPYC).", "r²SCAN relaxation in a fixed cell (114 atoms, 4 k-points, cell with vacuum, 12 steps): 2.0 min on 16 vCPUs (AMD EPYC).", "r²SCAN relaxation in a fixed cell, 2 runs (cell with vacuum, 6 steps): 66 s (57 atoms, 8 k-points) and 75 s (76 atoms, 4 k-points) on 4 vCPUs (AMD EPYC).", "r²SCAN relaxation in a fixed cell, 7 runs (cell with vacuum): from 27 s (57 atoms, 8 k-points, 7 steps) to 2.7 min (190 atoms, 4 k-points, 8 steps) on 16 vCPUs (AMD EPYC), summing to 7.7 min.", "r²SCAN single point with band energies, 5 runs (cell with vacuum): from 95 s (95 atoms, 12 k-points, bands at 18 k-points) to 5.5 min (190 atoms, 6 k-points, bands at 14 k-points) on 16 vCPUs (AMD EPYC), summing to 14 min.", "r²SCAN single point with band energies, 2 runs (19 atoms, bands at 1 k-point): 9 s (24 k-points) and 9 s (32 k-points) on 4 vCPUs (AMD EPYC).", "HSE06 single point with band energies (19 atoms, 24 k-points, bands at 1 k-point): 22 s on 16 vCPUs (AMD EPYC).", "HSE06 single point, 5 runs (cell with vacuum): from 64 s (57 atoms, 6 k-points) to 2.7 min (114 atoms, 4 k-points) on 16 vCPUs (AMD EPYC), summing to 7.7 min.", "Together these used 25 vCPU-hours.", "These runs were for 7 cuts of its faces together."]}}